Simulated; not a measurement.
{"step": "SiH4* → SiH3* + H*", "covered_by": "CH2CHCH2*, 2 in the cell, or 1.7 a nm²", "face": "NiSi(111)", "about": "Part of a network of reactions for the thermal atomic layer deposition of NiSi on itself. The slab was cut from the crystal at rev-vdW-DF2's lattice (a = 5.156, b = 3.364, c = 5.600 Å), and is 8.2 Å thick, with its lowest 57% of atoms held and Ni and Si outermost. In rev-vdW-DF2 it had the lowest surface energy, by only 1 to 3%, of 39 endings of 9 low-index faces that aren't polar, each in its smallest cell, at chemical potentials midway between those of the film's equilibria with its two neighbouring solids. In rev-vdW-DF2's tests of this slab with Cl, CO and an adatom, a finer k-mesh than the energies' moved an energy of adsorption by up to 0.01 eV (0.8%), a wider cell (where the site was the same) by 0.009 eV (0.7%), and more held layers by 0.03 eV (2.3%), where the percentages are of those energies' mean size.", "method": "Plane-wave PAW DFT in our DFT code. rev-vdW-DF2 made the structures and vibrations, from starts that learned potentials proposed, and r²SCAN+rVV10, optB88-vdW and RPBE are single points on those structures. optB88-vdW is close kin to rev-vdW-DF2, so their agreement shows little. RPBE has no dispersion, so it binds large fragments too weakly, to the slab and to each other. A star marks what is adsorbed. Energies are electronic, with no zero-point energy unless they say so. PET-MAD ran with D3 dispersion. The slab is Ni42Si48, with its lowest 51 atoms held, in a cell of 1.16 nm² by 25 Å, with a dipole correction. Its k-mesh is 2×2 shifted for structures and 3×3 shifted for energies, which are extrapolated from a Gaussian smearing of 0.2 eV. Each energy had a search for lower electronic states. rev-vdW-DF2's also tested for a magnet, and the other methods have spin only where it found one. In a bond or a structure the slab's atoms are marked (s) and the layer's (l), and z is from the slab's highest atom under the layer alone. Atoms count as bonded within 1.22 times the sum of their covalent radii plus 0.1 Å, and hollows of different stacking aren't told apart. Wavenumbers are with the slab held still, so by the reduced mass the stretch of a bond to one of its atoms is too low, by up to about half where that atom is much the lighter. The layer is held still too, so the stretch of a heavy atom's bond to one of its light atoms can be several times too low. The layer's copies are spectators, and whatever the equation names is added to them. Every structure has that same count, which stay whole on the slab but are arranged anew, and its energy is taken against the layer alone, as its own search arranged it, which needn't be the lowest way. What is added can squeeze the spectators into the rest of a small cell, which can cost more than on a wide face at this coverage. Only a metal atom that is added, bare or in a complex, may bond to spectators, and not if one of its ligands is their like. Any other bond to one counts as another species, and so as another step. Whether such a layer would form, or last at a process's temperature, isn't tested here. Each reactant and product is at its lowest found, in a cell of its own with the whole layer. But SiH4* was sought by landing the free molecule, so a lower form may lie behind a barrier. A path may pass through such a form, and the values still count from the given one.", "the_layer_alone_in_rev-vdW-DF2": {"copies_by_their_bonds": {"C to 1 Si (×3)": 2}}, "search": "The learned potential PET-MAD began 18 scans and 40 guesses with the bonds half made, tried tops in 160 further arrangements of the spectators, and refined the lowest. DFT tried 3 of its lowest paths, and a lower one may exist. Moves between sites, of the spectators too, are taken to be faster than the step.", "known_errors": ["Against 15 barriers of small molecules on Ru, Rh, Ir and NiAl, derived from measurements (three are those of functionals that match molecular beams, one of them RPBE), the mean absolute error was 0.41 eV (46% of the mean size) in rev-vdW-DF2, 0.50 (55%) in r²SCAN+rVV10, 0.35 (39%) in optB88-vdW and 0.16 (18%) in RPBE. On average rev-vdW-DF2 put the 7 from the gas 0.56 eV (77%) too low, the 5 splittings on the surface 0.29 eV (31%) too low and the 3 recombinations 0.28 eV (22%) too high. In rev-vdW-DF2, 29 differences between them of over 0.2 eV (0.87 on average) were 58% off, and 86% had the right sign. So rev-vdW-DF2 missed our pass mark (0.2 eV and 25%, with differences under 50% off and 85% right in sign). RPBE met it. Trends between faces are barely tested. No measured case had a halogen, a precursor or a large ligand, or was on Mo or a silicide.", "That check is of clean faces. Among spectators only two values were checked, water's binding among O on Ru and CO's barrier to burning among O on Rh (with 0.44 of a layer, against the measured 0.5), and the mean absolute error was 0.18 eV (20% of the mean size) in rev-vdW-DF2, 0.33 (37%) in r²SCAN+rVV10, 0.18 (21%) in optB88-vdW and 0.27 (30%) in RPBE. These are too few for a pass.", "A lower arrangement may exist. A fragment that is no step's reactant has seldom had such a start.", "Of 161 random states and tops on covered faces, a search twice as long from another seed found one lower by over 0.1 eV for 29 (18%), by 1.12 eV at most, and only a higher one for 25. It found one for 1 of the 2 that had none.", "In 14 random cases with no spin in the narrower cells, VASP's r²SCAN+rVV10 gave the saddles' heights over their two ends within 0.008 eV of this program's on average (1.0% of their mean size), and 0.04 eV at worst."], "outcome": "The top is a saddle that was converged on DFT's forces, with a negative curvature along its mode. DFT relaxations from its two sides gave the structures before and after it. Those could stop at 0.05 eV/Å, so either may be a shelf and no true minimum.", "top_above_the_reactants_eV": {"covered": {"rev-vdW-DF2": 0.12, "r²SCAN+rVV10": 0.11, "optB88-vdW": 0.16, "RPBE": 0.09, "range": "0.07 eV, 58% of their mean size (0.05 eV without RPBE)"}, "clean": {"rev-vdW-DF2": 0.2, "r²SCAN+rVV10": 0.15, "optB88-vdW": 0.25, "RPBE": 0.25}}, "top_above_the_free_molecule_eV": {"covered": {"rev-vdW-DF2": -0.17, "r²SCAN+rVV10": -0.31, "optB88-vdW": -0.05, "RPBE": 0.38, "range": "0.69 eV, 303% of their mean size (0.26 eV without RPBE)", "signs": "differ, but only by RPBE's"}, "clean": {"rev-vdW-DF2": -0.07, "r²SCAN+rVV10": -0.13, "optB88-vdW": -0.06, "RPBE": 0.38}}, "top_above_the_products_eV": {"covered": {"rev-vdW-DF2": 1.29, "r²SCAN+rVV10": 1.37, "optB88-vdW": 1.45, "RPBE": 1.38, "range": "0.16 eV, 12% of their mean size (0.16 eV without RPBE)"}, "clean": {"rev-vdW-DF2": 1.41, "r²SCAN+rVV10": 1.59, "optB88-vdW": 1.44, "RPBE": 1.44}}, "reaction_energy_eV": {"covered": {"rev-vdW-DF2": -1.17, "r²SCAN+rVV10": -1.26, "optB88-vdW": -1.29, "RPBE": -1.29, "range": "0.12 eV, 10% of their mean size (0.12 eV without RPBE)", "signs": "agree"}, "clean": {"rev-vdW-DF2": -1.21, "r²SCAN+rVV10": -1.43, "optB88-vdW": -1.19, "RPBE": -1.19}}, "rise_of_the_top_from_the_clean_face_eV": {"rev-vdW-DF2": -0.1, "r²SCAN+rVV10": -0.18, "optB88-vdW": 0.01, "RPBE": 0.0, "range": "0.19 eV, of values near zero (0.19 eV without RPBE)", "signs": "too near zero to tell"}, "entrance": "PET-MAD pressed the molecule through the layer onto the slab and lifted it off in several ways, and DFT relaxed only the highest point of the lowest one or two, with the height of its centre held and springs that keep its bonds from stretching far, which can raise it. A point whose layer then moved by over 0.8 Å is passed over, so the easiest way in may be lower. It lay 4.4 Å from the slab, and at -0.13 eV against the free molecule in rev-vdW-DF2. So no clear barrier over the gas was seen, but the potential may hide one further in.", "rates": {"about": "By transition-state theory, at kT/h over the highest in free energy of the top and the two sides, with no tunnelling, diffusion or count of equivalent paths. Where two fragments meet, a constant is per site, and is to be multiplied by both coverages. The adsorbate's atoms vibrate harmonically on a rigid slab, with imaginary modes and those under 50 cm⁻¹ raised to that, which understates the entropy of what is loosely bound. They leave out the layer's own vibrations and the entropy of its arrangements.", "°C": [200, 300, 400], "forward": {"rev-vdW-DF2_zero_point_change_to_the_top_eV": -0.06, "rev-vdW-DF2_prefactor_over_the_top_at_300_°C_per_s": "1.1e+12", "log10_rate_constant_per_s": {"rev-vdW-DF2": [11.4, 11.5, 11.6], "r²SCAN+rVV10": [11.5, 11.6, 11.7], "optB88-vdW": [11.0, 11.2, 11.3], "RPBE": [11.8, 11.8, 11.9], "range": [0.8, 0.6, 0.6], "range_without_RPBE": [0.5, 0.4, 0.4]}}, "backward": {"rev-vdW-DF2_zero_point_change_to_the_top_eV": -0.07, "rev-vdW-DF2_prefactor_over_the_top_at_300_°C_per_s": "5.9e+11", "log10_rate_constant_per_s": {"rev-vdW-DF2": [-1.2, 1.0, 2.6], "r²SCAN+rVV10": [-2.1, 0.3, 2.0], "optB88-vdW": [-3.0, -0.4, 1.4], "RPBE": [-2.2, 0.3, 2.0], "range": [1.8, 1.4, 1.2], "range_without_RPBE": [1.8, 1.4, 1.2]}}, "from_the_gas": {"about": "Of an ideal gas that is trapped at every collision, and then either leaves or takes this step, on 15 sites a nm². It assumes a free way to where the path begins, which may be a ready hole in the layer, so the real chance may be orders of magnitude lower.", "collisions_per_site_and_s_at_10_Pa": [14000.0, 13000.0, 12000.0], "log10_chance_per_collision_if_the_way_in_is_free": {"rev-vdW-DF2": [-1.1, -1.4, -1.6], "r²SCAN+rVV10": [-0.1, -0.4, -0.6], "optB88-vdW": [-2.4, -2.5, -2.5], "RPBE": [-6.9, -6.2, -5.7], "range": [6.8, 5.8, 5.1], "range_without_RPBE": [2.3, 2.1, 1.9]}}}, "in_rev-vdW-DF2": {"apart": {"SiH4*": "Si to 1 Ni and 1 Si; H to 1 Ni", "H*": "H to 1 Si", "SiH3*": "Si to 1 Si"}, "along_the_path": {"before": {"eV_against_the_top_on_the_structures_mesh": -0.12, "parting_Si1–H4_Å": 1.51, "bonded": "Si to 1 Ni and 1 Si; H to 1 Ni"}, "top": {"eV_against_the_top_on_the_structures_mesh": 0.0, "parting_Si1–H4_Å": 1.67, "bonded": "Si to 1 Ni and 1 Si; H to 1 Ni"}, "after": {"eV_against_the_top_on_the_structures_mesh": -0.66, "parting_Si1–H4_Å": 3.06, "bonded": "Si to 1 Ni and 1 Si; H to 1 Si; H to 1 Ni"}}, "at_the_top": {"bonds_to_the_slab_Å": {"Si1–Ni(s)": [2.41], "Si1–Si(s)": [2.52], "H5–Ni(s)": [1.59]}, "own_bonds_Å": {"Si1–H2": 1.5, "Si1–H3": 1.5, "Si1–H4": 1.67, "Si1–H5": 1.73}, "bader_charge_e": -0.17, "bader_charges_e": {"Si1": 2.04, "H2": -0.63, "H3": -0.64, "H4": -0.52, "H5": -0.42}, "work_function_eV": {"the_layer_alone": 4.2, "with_it": 4.19}, "wavenumbers_cm-1": "195i 134 215 337 399 432 585 656 889 913 1039 1165 1534 2061 2084", "to_the_nearest_spectators_Å": ["H5–H(l) 2.27", "H2–H(l) 3.53"], "structure_Å": "Si1 0.00 0.00 1.90; H2 -0.69 -1.09 2.67; H3 0.70 0.85 2.93; H4 -1.43 0.63 1.33; H5 1.41 -0.90 1.47; Ni(s) 1.06 -0.89 -0.08; Si(s) 0.60 1.38 -0.12; H(l) 2.77 -2.54 2.26; H(l) -2.16 -4.23 1.98"}}, "notes": ["SiH4* is bound differently on the clean face (no bond to the slab), so the two faces' values are of unlike states.", "On the clean face, the saddle's mode hardly changes the reacting Si–H distance, so it's mainly another motion, such as a turn, a slide or an approach to the slab.", "The two faces' tops are bound in unlike ways, so their difference includes a change of path.", "In RPBE the reactant lies above the free molecule at this structure, so barriers and rates from that state mean little there."], "doubts": ["Some of these results are doubtful; see the notes after them."], "notes_on_the_results": {"doubts": ["On PET-MAD 13 of 56 starts of SiH4* broke up, so it may split where it reaches the slab, as most of those starts put it in a ready hole in the layer. Its state is only the lowest that stayed whole."]}, "run_times": ["a search for a fragment's layers with the learned potential PET-MAD (154 atoms): 4,420 s on 16 vCPUs (AMD EPYC).", "anneals by molecular dynamics, and relaxations with a learned potential, and not DFT (106 atoms): 54 s on one shared H100.", "relaxations with a learned potential, and not DFT (106 atoms): 1 s on one shared H100.", "rev-vdW-DF2 relaxation of a slab in our DFT code, 3 runs (106 atoms): 67 to 127 s each on 16 vCPUs (AMD EPYC).", "rev-vdW-DF2 single point on a slab in our DFT code, with a search for lower electronic states, 4 runs (106 to 111 atoms): 37 to 421 s each on 16 vCPUs (AMD EPYC).", "a search for a fragment's poses with the learned potential PET-MAD (95 atoms): 354 s on 16 vCPUs (AMD EPYC).", "a search for a step's saddles with the learned potential PET-MAD, 2 runs (95 to 111 atoms): 1,756 to 2,324 s each on 16 vCPUs (Intel Xeon).", "a search for a fragment's poses among spectators with the learned potential PET-MAD (111 atoms): 814 s on 16 vCPUs (Intel Xeon).", "rev-vdW-DF2 search for a saddle and its ends in our DFT code, with the learned potential PET-MAD choosing the steps (111 atoms): 1,295 s on 16 vCPUs (Intel Xeon).", "r²SCAN+rVV10 single point on a slab in our DFT code, with a search for lower electronic states, 2 runs (106 to 111 atoms): 218 to 467 s each on 16 vCPUs (Intel Xeon).", "optB88-vdW single point on a slab in our DFT code, with a search for lower electronic states, 2 runs (106 to 111 atoms): 59 to 78 s each on 16 vCPUs (AMD EPYC).", "RPBE single point on a slab in our DFT code, with a search for lower electronic states, 2 runs (106 to 111 atoms): 63 to 152 s each on 16 vCPUs (AMD EPYC, Intel Xeon).", "rev-vdW-DF2 force constants of an adsorbate by finite differences in our DFT code (111 atoms): 729 s on 16 vCPUs (Intel Xeon)."]}